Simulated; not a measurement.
{"formula": "Ca3Au8In", "space_group": "R3m", "property": "electric field gradients and quadrupole couplings", "method": {"name": "r²SCAN", "program": "dft", "known_error": "These runs use's own PAW data, which differ from the ground state's."}, "notes": ["The gradients are for atoms at rest. Vzz is the tensor's principal value of largest size. A coupling is the size of eQVzz/h, for the isotope's tabulated quadrupole moment Q (Stone, IAEA, INDC(NDS)-0833, 2021). A site's number counts its element's sites in the structure's order.", "Spin–orbit coupling is left out, which can move the gradients at and beside Au and In. In our tests it moved some heavy elements' by next to nothing, and Bi's in Bi₂Se₃ by over half."], "caution": "Some of these results are doubtful; see the notes after them.", "values": {"sites": {"Ca1": {"Vzz_1e21_V_per_m2": 0.17, "asymmetry": 0.0, "isotope": "43Ca", "quadrupole_coupling_size_MHz": 0.168, "highest_NQR_line_MHz": 0.036}, "Ca2": {"Vzz_1e21_V_per_m2": -0.15, "asymmetry": 0.0, "isotope": "43Ca", "quadrupole_coupling_size_MHz": 0.15, "highest_NQR_line_MHz": 0.032}, "Ca3": {"Vzz_1e21_V_per_m2": 0.5, "asymmetry": 0.0, "isotope": "43Ca", "quadrupole_coupling_size_MHz": 0.496, "highest_NQR_line_MHz": 0.106}, "Au1": {"Vzz_1e21_V_per_m2": -20.2, "asymmetry": 0.0, "Vzz_axis": "along c", "isotope": "197Au", "quadrupole_coupling_size_MHz": 267, "highest_NQR_line_MHz": 133}, "Au2": {"Vzz_1e21_V_per_m2": -24.1, "asymmetry": 0.0, "Vzz_axis": "along c", "isotope": "197Au", "quadrupole_coupling_size_MHz": 318, "highest_NQR_line_MHz": 159}, "Au3": {"Vzz_1e21_V_per_m2": -21.9, "asymmetry": 0.39, "Vzz_axis": "at 36° to its shortest bond (to Au)", "isotope": "197Au", "quadrupole_coupling_size_MHz": 290, "highest_NQR_line_MHz": 148}, "Au4": {"Vzz_1e21_V_per_m2": -24.0, "asymmetry": 0.03, "Vzz_axis": "at 34° to its shortest bond (to Au)", "isotope": "197Au", "quadrupole_coupling_size_MHz": 318, "highest_NQR_line_MHz": 159}, "In": {"Vzz_1e21_V_per_m2": 1.34, "asymmetry": 0.0, "isotope": "115In", "quadrupole_coupling_size_MHz": 24.9, "highest_NQR_line_MHz": 4.16}}}, "structure": {"cell": {"a": 5.6, "c": 27.66}, "sites": [["Ca", "3a", 0, 0, 0], ["Ca", "3a", 0, 0, 0.1293], ["Ca", "3a", 0, 0, 0.5144], ["Au", "3a", 0, 0, 0.3184], ["Au", "3a", 0, 0, 0.8186], ["Au", "9b", 0.1655, 0.8345, 0.4032], ["Au", "9b", 0.168, 0.832, 0.9007], ["In", "3a", 0, 0, 0.6369]], "relaxed_in": "r²SCAN", "starting_structure": "a calculated one from the Alexandria database"}, "ground_state": {"method": "r²SCAN", "program": "dft", "energy_above_hull_meV_per_atom": 93, "magnetic_order": "none"}, "notes_on_the_results": {"notes": ["By Löwdin's projections in the DFT code, Au2's d orbitals hold 9.70 electrons, and dxy + dx²−y² − (dxz + dyz)/2 − dz² is +0.03, with z along the axis of Vzz; Au3's d orbitals hold 9.70 electrons, and dxy + dx²−y² − (dxz + dyz)/2 − dz² is +0.02, with z along the axis of Vzz; Au4's d orbitals hold 9.70 electrons, and dxy + dx²−y² − (dxz + dyz)/2 − dz² is +0.02, with z along the axis of Vzz. These counts move charge from anions to cations, so they compare only between sites with like neighbours, and to about 0.03 electron. A positive imbalance makes Vzz more positive, but uneven p orbitals, which aren't counted, often outweigh it.", "The gradient at Au1, Au2, Au3 and Au4 is less sure than the known error says. Those of linear gold(I) were 11 to 38% too small, and those of square-planar gold(III) up to 1.9 mm/s off, most of all where the measured one is near zero.", "At Ca1, Ca2, Ca3 and In, a coarser mesh of k-points may change the gradient by up to a quarter, or by 0.04 × 10²¹ V/m² where it is small."]}, "run_times": {"this_property": ["r²SCAN single point with electric field gradients (12 atoms, 864 k-points): 3.2 min on 4 vCPUs (Intel Xeon).", "r²SCAN single point with electric field gradients on a coarser k-mesh as a check (12 atoms, 392 k-points): 32 s on 4 vCPUs (Intel Xeon).", "r²SCAN single point (12 atoms, 392 k-points): 1.8 min on 4 vCPUs (Intel Xeon).", "Together these used 22 vCPU-minutes."]}}